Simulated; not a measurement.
{"material": "amorphous SiO₂/largely crystalline HfO₂ with an oxide layer of Ac", "family": "dipole layers between amorphous silica and largely crystalline hafnia", "design": {"dopant": "Ac", "codopant": null, "share": 50}, "added_cations_1e14_per_cm2": {"Ac": 7.26}, "method": "Learned potentials made this structure. NEP89 quenched the two films, and PET-MAD relaxed them, and then, with every mass set to 25 u, melted the middle of the stack at 5000 K, held it at 3200 K for 4.5 ps, cooled it to 1400 K in 9 ps and then to 100 K, and relaxed it. r²SCAN at 500 eV (PAW, Γ point, dipole correction) then relaxed it for up to 12 steps, towards 0.12 eV/Å. Atoms tagged 0 stayed where the potentials put them, and those tagged 2 moved as one body. The undoped stacks' and crystalline oxides' values were calculated beforehand in the DFT code, with the same PAW files. A threshold shift is the vacuum step of a blank, which is the same stack with a layer of HfO₂, less this stack's.", "check_against_measurements": "This method missed its check: for six elements, differences between mean shifts were 0.32 V off, where 0.25 was allowed and predicting no change gives 0.44. That supports a large change's direction, and not its size. The other quantities are unchecked. No measured shift was compared for Ac.", "limits": "There is no silicon channel, gate metal or fixed charge, and the layer was put at the interface by hand. The potentials have no explicit long-range electrostatics. PET-MAD's energies favour large dipoles more than r²SCAN's do, so it probably exaggerates differences between layers. The slab's free faces can set its gap. The melt's height is fixed by an assumed volume for each oxide, which the added thickness mostly repeats.", "note": "This is one small glass. Its step scatters from glass to glass by 0.6 to 1.2 V, depending on the layer, so only the mean of many is a prediction. A state's shares are as the DFT code divides it among the atoms, and another division would give other shares.", "zero_of_the_shifts": "The blank only adds HfO₂ to HfO₂, which should shift nothing, yet its vacuum step lies 0.26 ± 0.05 V from that of the stack with no layer, for an unknown cause. So the zero of these shifts is unsure by about that much, and those from the blank were mostly more negative than the measured ones.", "threshold_shift_of_all_cells_V": {"mean": -0.705, "standard_error": 0.076, "cells": 128, "mean_from_the_stack_with_no_layer": -0.44}, "r2SCAN": {"vacuum_step_hafnia_less_silica_eV": -1.496, "slab_gap_eV": 3.728, "highest_filled_state_shares": {"O": 0.95, "Si": 0.03, "Hf": 0.0, "Ac": 0.02}, "lowest_empty_state_shares": {"O": 0.51, "Si": 0.0, "Hf": 0.42, "Ac": 0.06}, "threshold_shift_V": 0.749, "largest_force_left_eV_per_angstrom": 0.107, "dopants": {"Ac": {"effective_coordination_number": 5.71, "oxygen_bond_angstrom": 2.531, "share_of_its_oxygens_on_Si": 0.32, "share_of_its_oxygens_on_Hf": 0.68}}, "Si_O_Si_bridges": 43, "oxygens_on_one_Si": 10, "O_O_bonds": 0}, "structure_from_the_learned_potentials": {"cell_angstrom": [10.5, 10.5, 30.0], "elements": "O Si Si O Si Si O O O O O O O O Si Si O Si O O Si O Si O O O O O O O O O Si Si Si Si O Si O O O O O O O O O Si Si Si O O Si O Si Si Si O O Si O Si O O O O O O O O Si O O O O Hf O Hf Hf O O Hf O O Hf O O O O O O O O O Hf O O O O Hf Hf O Hf Hf Hf O O Hf O Hf O O Hf Hf Hf O Hf O Hf Hf O Hf O O O O O O O O O O O O Hf O O Hf O O Hf Hf O O O Ac Ac Ac O O Ac O Ac Ac Ac O O O O O O O Ac O", "tags": "00111101010010011110101010000111100000111001111110000100010111100000100121211221211121122222111212121221122221222221121211111112212111122221121211111111111111111111", "positions_angstrom": [[3.792, 8.636, 7.84], [7.759, 6.128, 6.107], [9.881, 1.38, 9.749], [7.943, 6.809, 11.328], [0.215, 8.701, 9.217], [2.447, 0.065, 12.034], [2.529, 9.743, 5.911], [4.221, 5.012, 10.044], [0.84, 8.974, 7.714], [9.623, 7.431, 9.102], [9.82, 1.981, 8.243], [0.315, 0.647, 6.223], [1.1, 8.224, 10.464], [5.934, 2.507, 5.816], [5.158, 8.145, 8.581], [7.482, 0.299, 11.291], [9.714, 2.787, 13.178], [3.166, 1.207, 9.255], [7.203, 0.686, 12.837], [5.305, 6.587, 8.199], [2.94, 9.142, 14.48], [7.894, 6.068, 7.718], [4.386, 3.501, 10.597], [7.062, 10.428, 5.771], [5.836, 2.891, 10.15], [6.581, 5.103, 5.659], [7.075, 1.338, 7.969], [5.059, 8.904, 5.534], [7.426, 7.683, 5.698], [5.627, 8.127, 10.17], [6.179, 0.386, 10.346], [3.404, 9.607, 12.972], [8.347, 5.232, 11.346], [0.003, 4.905, 6.246], [1.467, 10.311, 6.996], [2.9, 5.617, 6.04], [6.392, 8.9, 7.839], [5.436, 4.038, 6.124], [2.567, 1.529, 12.711], [6.126, 8.004, 12.778], [0.203, 2.489, 10.702], [0.161, 3.307, 6.093], [8.515, 2.015, 5.92], [7.313, 4.426, 12.203], [2.205, 10.382, 15.299], [4.27, 3.486, 12.235], [0.912, 10.192, 12.414], [0.098, 3.498, 12.022], [6.053, 1.541, 9.214], [7.073, 1.446, 6.35], [10.377, 5.223, 7.845], [4.625, 1.343, 8.548], [3.629, 8.592, 6.204], [8.604, 4.844, 9.801], [6.535, 8.962, 6.2], [9.963, 1.967, 6.622], [4.356, 5.309, 8.464], [1.602, 3.883, 12.565], [9.2, 5.596, 5.525], [2.914, 3.057, 13.091], [2.948, 0.138, 10.486], [6.776, 7.995, 11.338], [10.227, 10.274, 9.632], [1.372, 5.433, 5.572], [4.016, 4.548, 5.453], [2.956, 5.472, 7.665], [5.168, 4.098, 7.739], [2.117, 0.875, 8.069], [9.916, 5.033, 11.896], [3.246, 7.139, 5.632], [9.157, 5.873, 8.698], [8.481, 1.357, 10.594], [4.272, 7.348, 24.547], [1.076, 5.724, 16.486], [0.775, 10.162, 24.502], [5.924, 9.56, 20.317], [1.063, 2.124, 16.59], [0.774, 3.542, 23.012], [4.275, 8.794, 23.025], [0.843, 3.61, 20.887], [6.026, 4.957, 22.53], [0.354, 1.155, 18.139], [7.66, 3.238, 20.891], [4.649, 6.193, 17.096], [4.274, 3.541, 23.014], [9.701, 4.93, 19.221], [3.215, 3.068, 14.649], [6.026, 10.207, 22.54], [0.774, 4.908, 24.487], [7.772, 10.162, 24.502], [7.776, 4.909, 24.487], [2.524, 4.956, 22.531], [4.078, 8.832, 20.854], [6.625, 8.237, 16.619], [2.821, 10.187, 19.995], [7.772, 2.104, 24.543], [8.414, 2.411, 15.744], [7.772, 7.349, 24.546], [4.596, 0.796, 20.47], [6.023, 6.204, 24.117], [7.765, 7.321, 17.971], [4.272, 2.102, 24.545], [0.774, 8.796, 23.028], [7.617, 1.346, 17.294], [5.993, 2.2, 20.305], [2.525, 2.427, 22.73], [9.524, 7.681, 22.736], [7.774, 8.795, 23.026], [9.523, 10.208, 22.546], [2.697, 3.516, 19.948], [6.023, 7.681, 22.734], [2.523, 10.208, 22.543], [9.523, 6.202, 24.117], [9.522, 0.96, 24.126], [2.524, 6.204, 24.117], [1.794, 7.994, 14.378], [9.478, 3.162, 20.171], [0.774, 2.104, 24.542], [9.565, 9.705, 20.358], [6.023, 0.956, 24.124], [7.788, 8.962, 20.955], [2.698, 5.72, 17.519], [10.052, 1.128, 20.105], [4.05, 9.969, 18.342], [6.196, 2.705, 18.358], [9.32, 0.116, 17.197], [1.213, 9.912, 18.57], [9.523, 2.429, 22.732], [4.278, 10.16, 24.499], [5.763, 3.702, 15.72], [4.275, 4.908, 24.488], [9.051, 6.911, 16.497], [9.2, 2.561, 18.275], [2.23, 1.693, 19.244], [4.649, 8.303, 17.356], [9.525, 4.956, 22.53], [6.022, 2.428, 22.731], [7.773, 3.543, 23.013], [2.524, 7.682, 22.735], [4.461, 3.5, 20.777], [5.637, 4.449, 17.425], [2.524, 0.959, 24.125], [0.799, 8.886, 20.911], [0.774, 7.348, 24.546], [7.324, 5.383, 17.888], [6.961, 9.261, 14.52], [0.458, 8.325, 16.584], [0.021, 0.959, 14.464], [2.19, 5.417, 19.406], [9.492, 9.268, 14.382], [6.918, 2.875, 13.798], [4.26, 8.822, 15.389], [3.613, 1.617, 16.488], [0.087, 7.941, 12.516], [9.556, 4.504, 16.747], [2.676, 7.693, 17.672], [6.205, 0.704, 16.088], [6.023, 8.048, 18.998], [3.109, 2.668, 10.0], [9.386, 8.095, 19.022], [7.917, 9.231, 11.273], [3.624, 3.82, 17.975], [0.364, 6.372, 20.619], [7.069, 0.556, 19.411]]}, "structure_after_r2SCAN": {"cell_angstrom": [10.5, 10.5, 30.0], "elements": "O Si Si O Si Si O O O O O O O O Si Si O Si O O Si O Si O O O O O O O O O Si Si Si Si O Si O O O O O O O O O Si Si Si O O Si O Si Si Si O O Si O Si O O O O O O O O Si O O O O Hf O Hf Hf O O Hf O O Hf O O O O O O O O O Hf O O O O Hf Hf O Hf Hf Hf O O Hf O Hf O O Hf Hf Hf O Hf O Hf Hf O Hf O O O O O O O O O O O O Hf O O Hf O O Hf Hf O O O Ac Ac Ac O O Ac O Ac Ac Ac O O O O O O O Ac O", "tags": "00111101010010011110101010000111100000111001111110000100010111100000100121211221211121122222111212121221122221222221121211111112212111122221121211111111111111111111", "positions_angstrom": [[3.792, 8.636, 7.84], [7.759, 6.128, 6.107], [9.874, 1.339, 9.737], [7.902, 6.702, 11.202], [0.251, 8.684, 9.206], [2.378, -0.036, 11.975], [2.529, 9.743, 5.911], [4.214, 4.994, 10.042], [0.84, 8.974, 7.714], [9.634, 7.415, 9.136], [9.82, 1.981, 8.243], [0.315, 0.647, 6.223], [1.221, 8.178, 10.354], [5.934, 2.507, 5.816], [5.158, 8.145, 8.581], [7.479, 0.179, 11.243], [9.709, 2.748, 13.193], [3.166, 1.192, 9.252], [7.291, 0.511, 12.81], [5.305, 6.587, 8.199], [2.847, 8.918, 14.357], [7.894, 6.068, 7.718], [4.353, 3.476, 10.586], [7.062, 10.428, 5.771], [5.817, 2.87, 10.16], [6.581, 5.103, 5.659], [7.075, 1.338, 7.969], [5.059, 8.904, 5.534], [7.426, 7.683, 5.698], [5.563, 8.12, 10.157], [6.149, 0.357, 10.343], [3.337, 9.491, 12.889], [8.318, 5.134, 11.282], [0.003, 4.905, 6.246], [1.467, 10.311, 6.996], [2.9, 5.617, 6.04], [6.392, 8.9, 7.839], [5.436, 4.038, 6.124], [2.482, 1.434, 12.66], [6.079, 7.794, 12.697], [0.171, 2.442, 10.699], [0.161, 3.307, 6.093], [8.515, 2.015, 5.92], [7.296, 4.346, 12.156], [2.032, 10.091, 15.196], [4.221, 3.393, 12.22], [0.85, 10.065, 12.309], [0.073, 3.439, 12.029], [6.05, 1.526, 9.223], [7.073, 1.446, 6.35], [10.377, 5.223, 7.845], [4.625, 1.343, 8.548], [3.629, 8.592, 6.204], [8.618, 4.767, 9.738], [6.535, 8.962, 6.2], [9.963, 1.967, 6.622], [4.356, 5.309, 8.464], [1.586, 3.836, 12.526], [9.2, 5.596, 5.525], [2.85, 2.951, 13.071], [2.952, 0.105, 10.451], [6.739, 7.876, 11.272], [10.245, 10.244, 9.614], [1.372, 5.433, 5.572], [4.016, 4.548, 5.453], [2.956, 5.472, 7.665], [5.168, 4.098, 7.739], [2.117, 0.875, 8.069], [9.888, 4.972, 11.858], [3.246, 7.139, 5.632], [9.157, 5.873, 8.698], [8.458, 1.262, 10.542], [4.133, 6.969, 24.368], [0.949, 5.404, 16.276], [0.636, 9.783, 24.323], [5.78, 9.19, 20.127], [0.857, 1.856, 16.453], [0.635, 3.164, 22.833], [4.136, 8.415, 22.846], [0.716, 3.231, 20.704], [5.888, 4.578, 22.351], [0.179, 0.803, 17.954], [7.518, 2.872, 20.729], [4.518, 5.856, 16.894], [4.135, 3.163, 22.835], [9.57, 4.558, 19.053], [3.15, 2.932, 14.622], [5.887, 9.828, 22.361], [0.634, 4.529, 24.308], [7.633, 9.783, 24.322], [7.637, 4.53, 24.308], [2.386, 4.577, 22.352], [3.937, 8.468, 20.691], [6.489, 7.862, 16.464], [2.687, 9.835, 19.774], [7.633, 1.725, 24.364], [8.231, 2.058, 15.581], [7.633, 6.97, 24.366], [4.45, 0.431, 20.318], [5.884, 5.825, 23.938], [7.639, 6.951, 17.809], [4.133, 1.723, 24.366], [0.635, 8.417, 22.848], [7.457, 1.041, 17.142], [5.852, 1.826, 20.135], [2.386, 2.048, 22.55], [9.385, 7.302, 22.556], [7.635, 8.416, 22.847], [9.384, 9.829, 22.366], [2.566, 3.169, 19.729], [5.884, 7.302, 22.555], [2.384, 9.83, 22.363], [9.384, 5.824, 23.938], [9.383, 0.582, 23.947], [2.385, 5.825, 23.938], [1.794, 7.702, 14.2], [9.336, 2.811, 19.997], [0.635, 1.725, 24.362], [9.435, 9.34, 20.154], [5.884, 0.578, 23.945], [7.648, 8.604, 20.788], [2.565, 5.383, 17.298], [9.907, 0.77, 19.934], [3.924, 9.609, 18.19], [6.007, 2.341, 18.21], [9.138, -0.226, 17.034], [1.03, 9.56, 18.411], [9.384, 2.05, 22.552], [4.139, 9.781, 24.32], [5.685, 3.418, 15.638], [4.136, 4.529, 24.308], [8.883, 6.554, 16.322], [9.04, 2.215, 18.117], [2.106, 1.333, 19.046], [4.525, 7.942, 17.167], [9.386, 4.577, 22.35], [5.883, 2.05, 22.552], [7.634, 3.164, 22.833], [2.386, 7.303, 22.556], [4.3, 3.124, 20.618], [5.506, 4.144, 17.325], [2.385, 0.58, 23.946], [0.648, 8.52, 20.751], [0.635, 6.969, 24.367], [7.2, 5.027, 17.799], [6.926, 9.006, 14.461], [0.319, 7.983, 16.371], [-0.16, 0.71, 14.337], [2.048, 5.058, 19.192], [9.464, 8.901, 14.25], [6.725, 2.707, 13.643], [4.175, 8.624, 15.262], [3.528, 1.28, 16.371], [0.119, 7.704, 12.364], [9.432, 4.139, 16.526], [2.546, 7.34, 17.511], [6.012, 0.392, 15.993], [5.881, 7.686, 18.83], [3.082, 2.661, 9.967], [9.254, 7.719, 18.86], [7.868, 9.108, 11.167], [3.495, 3.476, 17.825], [0.256, 6.006, 20.415], [6.928, 0.204, 19.266]]}, "run_times": ["melt and quench of 2 cells with the learned potential PET-MAD, 64 runs (164 atoms): 2,915 to 5,634 s each on 4 vCPUs (AMD EPYC, Intel Xeon).", "r²SCAN relaxation, 128 runs (164 atoms): 361 to 2,056 s each on 16 vCPUs (AMD EPYC, Intel Xeon).", "HSE06 single point, 4 runs (164 atoms): 862 to 1,192 s each on 16 vCPUs (AMD EPYC)."]}